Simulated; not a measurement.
{"fragment": "cyclo[C(CH2CH3)(SiI3)CHCHCHCH]", "formula": "SiC7H9I3", "face": "NiSi(111)", "about": "Part of a network of reactions for the thermal atomic layer deposition of NiSi on itself. The slab was cut from the crystal at rev-vdW-DF2's lattice (a = 5.156, b = 3.364, c = 5.600 Å), and is 8.2 Å thick, with its lowest 57% of atoms held and Ni and Si outermost. In rev-vdW-DF2 it had the lowest surface energy, by only 1 to 3%, of 39 endings of 9 low-index faces that aren't polar, each in its smallest cell, at chemical potentials midway between those of the film's equilibria with its two neighbouring solids. In rev-vdW-DF2's tests of this slab with Cl, CO and an adatom, a finer k-mesh than the energies' moved an energy of adsorption by up to 0.01 eV (0.8%), a wider cell (where the site was the same) by 0.009 eV (0.7%), and more held layers by 0.03 eV (2.3%), where the percentages are of those energies' mean size.", "method": "Plane-wave PAW DFT. rev-vdW-DF2 made the structures and vibrations, from starts that learned potentials proposed, and r²SCAN+rVV10, optB88-vdW and RPBE are single points on those structures. optB88-vdW is close kin to rev-vdW-DF2, so their agreement shows little, and RPBE has no dispersion, so it binds large fragments too weakly. A star marks what is adsorbed. Each fragment is alone in its cell on a clean face, where a film that grows is crowded and rough. Energies are electronic, with no zero-point energy unless they say so. The slab is Ni56Si64, with its lowest 68 atoms held, in a cell of 1.54 nm² by 27.5 Å, with a dipole correction. Its k-mesh is 2×2 shifted for structures and 3×3 shifted for energies, which are extrapolated from a Gaussian smearing of 0.2 eV. Each energy had a search for lower electronic states. rev-vdW-DF2's also tested for a magnet, and the other methods have spin only where it found one. Free molecules and solids were relaxed in rev-vdW-DF2 too, in cells and meshes of their own, and each method has one cutoff for them and the slab. Atoms count as bonded within 1.22 times the sum of their covalent radii plus 0.1 Å, and hollows of different stacking aren't told apart. Wavenumbers are with the slab held still, so by the reduced mass the stretch of a bond to one of its atoms is too low, by up to about half where that atom is much the lighter.", "search": "The learned potential PET-MAD relaxed 112 starts, which were made by bringing the free molecule down onto the face, so a form that lies behind a barrier isn't among them. It then tried 96 changes to the lowest. Another learned potential relaxed 144 more starts. DFT relaxed 4 of the proposed structures.", "known_errors": ["Against 9 binding energies of H, O and small molecules on Ru, Rh and Ir, derived from measurements, the mean absolute error was 0.33 eV (29% of the mean size) in rev-vdW-DF2, 0.49 (43%) in r²SCAN+rVV10, 0.33 (29%) in optB88-vdW and 0.29 (25%) in RPBE. In rev-vdW-DF2, all of them were too strong. RPBE's error is mostly that of NH₃ and two alkanes, which it binds too weakly or not at all. In rev-vdW-DF2, 7 differences between them of over 0.2 eV (0.61 on average) were 25% off, and 100% had the right sign. So rev-vdW-DF2 missed our pass mark (0.2 eV and 25%, with differences under 50% off and 85% right in sign). Trends between faces are barely tested. No measured case had a halogen, a precursor or a large ligand, or was on Mo or a compound.", "A random 75 early fragments were searched again, about three times as hard and from another seed. In rev-vdW-DF2 that found a state over 0.1 eV lower (3% of a mean formation energy) in 6 of them, by at most 0.8 eV. The larger ones among them had had about 50 to 65 starts on PET-MAD, where later ones have 112."], "adsorption_energy_eV": {"reaction": "cyclo[C(CH2CH3)(SiI3)CHCHCHCH](g) → cyclo[C(CH2CH3)(SiI3)CHCHCHCH]*", "rev-vdW-DF2": -1.88, "r²SCAN+rVV10": -2.14, "optB88-vdW": -1.86, "RPBE": -0.12, "range": "2.02 eV, 135% of their mean size (0.28 eV without RPBE)", "signs": "agree"}, "formation_energy_eV": {"reaction": "7 CH4(g) + SiH4(g) + 3 HI(g) → cyclo[C(CH2CH3)(SiI3)CHCHCHCH]* + 13 H2(g)", "rev-vdW-DF2": 3.13, "r²SCAN+rVV10": 3.73, "optB88-vdW": 3.03, "RPBE": 6.45, "range": "3.42 eV, 84% of their mean size (0.70 eV without RPBE)", "signs": "agree"}, "desorption": {"about": "Whole, by detailed balance with an ideal gas, assuming that every collision sticks with no barrier, on 15 sites a nm². It may react sooner. The adsorbate's atoms vibrate harmonically on a rigid slab, with imaginary modes and those under 50 cm⁻¹ raised to that, which understates the entropy of what is loosely bound.", "°C": [200, 300, 400], "rev-vdW-DF2_zero_point_change_on_adsorbing_eV": -0.0, "free_energy_of_adsorption_at_10_Pa_eV": {"rev-vdW-DF2": [-0.21, 0.14, 0.49], "r²SCAN+rVV10": [-0.47, -0.12, 0.23], "optB88-vdW": [-0.19, 0.16, 0.51]}, "log10_rate_constant_per_s": {"rev-vdW-DF2": [1.4, 4.8, 7.2], "r²SCAN+rVV10": [-1.5, 2.4, 5.2], "optB88-vdW": [1.5, 4.9, 7.3], "range": [3.0, 2.5, 2.1]}, "unbound_at_this_structure_or_too_weakly_bound_for_a_rate_in": ["RPBE"]}, "in_rev-vdW-DF2": {"bonded": "C to 1 Si (×3); C to 1 Ni", "bonds_to_the_slab_Å": {"C13–Si(s)": [1.95], "C15–Si(s)": [1.95], "C17–Si(s)": [1.9], "C19–Ni(s)": [2.15]}, "own_bonds_Å": {"C1–C5": 1.53, "C5–C8": 1.54, "C8–Si9": 2.0, "Si9–I10": 2.5, "Si9–I11": 2.49, "Si9–I12": 2.49, "C8–C13": 1.55, "C13–C15": 1.55, "C15–C17": 1.55, "C8–C19": 1.52, "C17–C19": 1.54}, "bader_charge_e": -1.94, "bader_charges_e": {"C1": 0.02, "C5": 0.03, "C8": -0.52, "Si9": 1.73, "I10": -0.42, "I11": -0.43, "I12": -0.44, "C13": -0.58, "C15": -0.61, "C17": -0.64, "C19": -0.18}, "work_function_eV": {"clean": 4.92, "with_it": 5.05}, "d_band_centre_of_the_bonded_atoms_when_clean_eV": -2.01, "largest_move_of_a_slab_atom_Å": 0.42, "wavenumbers_cm-1": "6 17 21 52 53 61 78 86 103 120 131 185 202 219 265 288 347 365 395 419 447 501 513 592 655 674 709 757 812 848 889 914 938 971 985 1004 1005 1060 1067 1082 1113 1143 1173 1203 1236 1255 1306 1362 1410 1437 1442 2879 2932 2935 2955 2959 2971 2994 3007 3040", "poses_and_their_eV_above_it_on_the_structures_mesh": [["C to 1 Si (×3); C to 1 Ni", 0.0], ["C to 1 Si (×3); C to 1 Ni", 0.07], ["C to 1 Si (×2)", 0.11], ["C to 1 Si (×2)", 0.24]], "structure_Å": "C1 0.00 0.00 3.18; H2 0.99 -0.47 3.26; H3 -0.58 -0.56 2.43; H4 -0.50 -0.12 4.15; C5 0.14 1.46 2.77; H6 0.80 2.00 3.48; H7 0.69 1.51 1.81; C8 -1.17 2.24 2.59; Si9 -1.87 2.54 4.45; I10 -2.93 4.74 4.96; I11 -0.10 2.40 6.19; I12 -3.58 0.83 5.01; C13 -1.04 3.57 1.81; H14 -0.43 4.35 2.28; C15 -2.50 4.00 1.51; H16 -2.87 4.69 2.27; C17 -3.31 2.68 1.49; H18 -4.20 2.70 2.14; C19 -2.28 1.57 1.78; H20 -2.71 0.65 2.20; Si(s) -0.38 3.05 0.05; Si(s) -2.84 4.92 -0.18; Si(s) -3.57 2.07 -0.29; Ni(s) -1.58 0.98 -0.16"}, "run_times": ["a search for a fragment's poses with the learned potential PET-MAD (140 atoms): 1,397 s on 16 vCPUs (AMD EPYC).", "relaxations with a learned potential, and not DFT (140 atoms): 35 s on one shared H100.", "rev-vdW-DF2 relaxation of a slab, 5 runs (120 to 140 atoms): 55 to 917 s each on 16 vCPUs (AMD EPYC, Intel Xeon).", "rev-vdW-DF2 single point on a slab, with a search for lower electronic states, 3 runs (120 to 140 atoms): 36 to 1,338 s each on 16 vCPUs (AMD EPYC, Intel Xeon).", "r²SCAN+rVV10 single point on a slab, with a search for lower electronic states, 2 runs (120 to 140 atoms): 214 to 961 s each on 16 vCPUs (AMD EPYC, Intel Xeon).", "optB88-vdW single point on a slab, with a search for lower electronic states, 2 runs (120 to 140 atoms): 69 to 103 s each on 16 vCPUs (AMD EPYC).", "RPBE single point on a slab, with a search for lower electronic states, 2 runs (120 to 140 atoms): 54 to 101 s each on 16 vCPUs (AMD EPYC).", "rev-vdW-DF2 force constants of an adsorbate by finite differences in the DFT code, 4 runs (140 atoms): 870 to 1,689 s each on 16 vCPUs (AMD EPYC, Intel Xeon)."]}